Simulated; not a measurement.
{"formula": "Zr2Rh4Pt2B", "space_group": "I4/mmm", "property": "electric field gradients and quadrupole couplings", "method": {"name": "r²SCAN", "program": "dft", "known_error": "These runs use's own PAW data, which differ from the ground state's."}, "notes": ["The gradients are for atoms at rest. Vzz is the tensor's principal value of largest size. A coupling is the size of eQVzz/h, for the isotope's tabulated quadrupole moment Q (Stone, IAEA, INDC(NDS)-0833, 2021).", "Spin–orbit coupling is left out, which can move the gradients at and beside Pt. In our tests it moved some heavy elements' by next to nothing, and Bi's in Bi₂Se₃ by over half.", "We haven't compared a gradient at Pt with measurement, so the known error doesn't cover it."], "caution": "Some of these results are doubtful; see the notes after them.", "structure": {"cell": {"a": 5.749, "c": 7.987}, "sites": [["Zr", "4d", 0, 0.5, 0.25], ["Rh", "8h", 0.2549, 0.2549, 0], ["Pt", "4e", 0, 0, 0.26], ["B", "2a", 0, 0, 0]], "relaxed_in": "r²SCAN", "starting_structure": "a calculated one from the Alexandria database"}, "values": {"sites": {"Zr": {"Vzz_1e21_V_per_m2": 0.42, "asymmetry": 0.0, "isotope": "91Zr", "quadrupole_coupling_size_MHz": 1.8, "highest_NQR_line_MHz": 0.541}, "Rh": {"Vzz_1e21_V_per_m2": -2.58, "asymmetry": 0.87}, "Pt": {"Vzz_1e21_V_per_m2": -8.45, "asymmetry": 0.0, "Vzz_axis": "along c (towards a neighbouring B)"}, "B": {"Vzz_1e21_V_per_m2": 0.15, "asymmetry": 0.0, "isotope": "11B", "quadrupole_coupling_size_MHz": 0.148, "highest_NQR_line_MHz": 0.074}}}, "ground_state": {"method": "r²SCAN", "program": "dft", "energy_above_hull_meV_per_atom": 0, "magnetic_order": "none"}, "notes_on_the_results": {"notes": ["By Löwdin's projections in the DFT code, Pt's d orbitals hold 8.88 electrons, and dxy + dx²−y² − (dxz + dyz)/2 − dz² is +0.15, with z along the axis of Vzz. These counts move charge from anions to cations, so they compare only between sites with like neighbours, and to about 0.03 electron. A positive imbalance makes Vzz more positive, but uneven p orbitals, which aren't counted, often outweigh it.", "The gradient at Pt is what is left of large parts that cancel.", "At Zr, Rh and B, a coarser mesh of k-points may change the gradient by up to a quarter, or by 0.04 × 10²¹ V/m² where it is small.", "Where the asymmetry is near 1, Vzz's sign and axis say little."]}, "run_times": {"this_property": ["r²SCAN single point with electric field gradients (9 atoms, 15×15×15 k-mesh): 73 s on 4 vCPUs (Intel Xeon).", "r²SCAN single point with electric field gradients on a coarser k-mesh as a check (9 atoms, 11×11×11 k-mesh): 53 s on 4 vCPUs (Intel Xeon).", "r²SCAN single point (9 atoms, 9×9×9 k-mesh): 20 s on 4 vCPUs (AMD EPYC).", "Together these used 9.7 vCPU-minutes."]}}